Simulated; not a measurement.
{"formula": "CaInNbO5", "space_group": "C2/c", "property": "Seebeck coefficient against doping and temperature", "of": {"carriers": "electrons"}, "method": {"name": "Boltzmann equation at a constant relaxation time, on HSE06's bands with spin–orbit coupling, as our own script fitted them to its levels and r²SCAN's", "program": "The DFT code and BoltzTraP2 26.3.1", "known_error": "In our only tests with gaps over 1 eV in r²SCAN, on three oxides and TiCoSb, whose gaps reach 2.2 eV, it fell short of all 14 measured coefficients, typically by a third."}, "notes": ["BoltzTraP2 interpolated the bands from 195 k-points that symmetry leaves distinct, and misses further points near the edges by about 3 meV.", "Each mass is that of one parabolic band with as many electrons and the same conductivity or Seebeck coefficient.", "The values without an axis are for grains of all orientations side by side. In so low a symmetry the axes are the conductivity's principal ones, which are found anew at each doping and temperature.", "While one sign of carrier conducts, the coefficient depends on how the relaxation time changes with energy, and not on its length. The second set of values has scattering in proportion to the density of states, which in doped crystals missed measurements by more, nearly always falling short, and sometimes had the wrong sign.", "Doping only moves the Fermi level in the static crystal's bands, which is crude at 10²¹ per cm³. Phonon drag and polarons are left out, and whether the crystal can be so doped or so heated isn't calculated.", "The remaining notes are on the crystal's structure and ground state.", "In a wide-gap oxide of Ti, V, Nb, Ta, Mo or W, the gap in r²SCAN is typically 0 to 15% below the measured edge of absorption, by our tests."], "caution": "The crystal's structure or ground state is in some doubt; see the notes after the results.", "values": {"net_doping_per_cm3": [1e+18, 1e+19, 1e+20, 1e+21], "seebeck_coefficient_microvolt_per_K": {"300 K": [-430, -238, -82, -55], "600 K": [-542, -347, -175, -104], "900 K": [-650, -454, -270, -149]}, "seebeck_coefficient_with_scattering_by_density_of_states_microvolt_per_K": {"300 K": [-374, -184, -33, 73], "600 K": [-468, -272, -92, 38], "900 K": [-549, -351, -161, -7]}, "seebeck_coefficient_by_axis_microvolt_per_K": {"best conducting": {"300 K": [-425, -244, -90, -36], "600 K": [-548, -352, -177, -77], "900 K": [-641, -444, -257, -121]}, "second": {"300 K": [-437, -232, -73, -129], "600 K": [-521, -325, -146, -175], "900 K": [-615, -418, -232, -204]}, "third": {"300 K": [-427, -235, -83, 2], "600 K": [-570, -376, -219, -54], "900 K": [-714, -517, -336, -116]}}, "conductivity_over_relaxation_time_1e18_per_ohm_m_s": {"300 K": [0.045, 0.44, 3.7, 12], "600 K": [0.032, 0.31, 2.6, 11], "900 K": [0.018, 0.18, 1.6, 9.7]}, "conductivity_over_relaxation_time_by_axis_1e18_per_ohm_m_s": {"best conducting": {"300 K": [0.055, 0.54, 4.9, 18], "600 K": [0.041, 0.4, 3.4, 15], "900 K": [0.023, 0.23, 2.1, 12]}, "second": {"300 K": [0.054, 0.54, 4.2, 11], "600 K": [0.036, 0.35, 2.7, 11], "900 K": [0.018, 0.18, 1.5, 10]}, "third": {"300 K": [0.025, 0.24, 2.0, 8.0], "600 K": [0.018, 0.18, 1.6, 7.8], "900 K": [0.013, 0.13, 1.3, 7.0]}}, "fermi_level_above_the_conduction_band_bottom_eV": {"300 K": [-0.06, 0.0, 0.11, 0.28], "600 K": [-0.2, -0.08, 0.06, 0.23], "900 K": [-0.39, -0.21, -0.02, 0.19]}, "conductivity_mass_in_electron_masses": {"300 K": [0.63, 0.64, 0.76, 2.3], "600 K": [0.89, 0.91, 1.1, 2.5], "900 K": [1.5, 1.6, 1.7, 2.9]}, "seebeck_mass_in_electron_masses": {"300 K": [0.61, 0.61, 0.62, 1.9], "600 K": [0.73, 0.74, 0.83, 1.9], "900 K": [1.1, 1.1, 1.2, 2.0]}, "highest_power_factor_over_relaxation_time_1e10_W_per_m_K2_s": {"300 K": 3.7, "600 K": 12, "900 K": 22}, "doping_at_that_power_factor_per_cm3": {"300 K": 1e+21, "600 K": 1e+21, "900 K": 1e+21}, "seebeck_coefficient_at_that_power_factor_microvolt_per_K": {"300 K": -55, "600 K": -104, "900 K": -149}, "with_a_coefficient_of_at_least_100_microvolt_per_K": {"highest_power_factor_over_relaxation_time_1e10_W_per_m_K2_s": {"300 K": 3.0}, "doping_at_that_power_factor_per_cm3": {"300 K": 3e+19}, "seebeck_coefficient_at_that_power_factor_microvolt_per_K": {"300 K": -148}}, "gap_of_these_bands_eV": 4.27}, "structure": {"cell": {"a": 7.721, "b": 9.15, "c": 7.783, "beta": 118.81}, "sites": [["Ca", "4e", 0, 0.3047, 0.25], ["In", "4e", 0, 0.663, 0.25], ["Nb", "4a", 0, 0, 0], ["O", "4e", 0, 0.0415, 0.25], ["O", "8f", 0.0144, 0.2178, 0.5366], ["O", "8f", 0.2092, 0.498, 0.8632]], "relaxed_in": "r²SCAN", "starting_structure": "a guess, made by putting other elements into a known structure and scaling its cell"}, "ground_state": {"method": "r²SCAN", "program": "dft", "energy_above_hull_meV_per_atom": 144, "magnetic_order": "none"}, "notes_on_the_results": {"notes": ["The bands are r²SCAN's, corrected by a fit to HSE06's own levels at 39 k-points. Near the edges the fit misses a point that is left out of it by about 2 meV, on average.", "The bands have a gap of 4.27 eV, against a gap of 3.18 eV in r²SCAN with spin–orbit coupling.", "Within 0.3 eV of their bottom, the conduction bands have minima at Γ (one valley) and at the zone-boundary point k = (0.5, 0.5, 0) (2 valleys, 0.29 eV higher). Here k is in the reciprocal axes of the conventional cell. Valleys with a barrier of under 15 meV between them count as one.", "The highest power factor is sought among the dopings of 10¹⁷ to 10²¹ per cm³ that give the coefficient the carriers' own sign, and leave the Fermi level within 0.5 eV of the gap. At 300, 600 and 900 K it is still rising at one of those limits. At 300 K its coefficient is under 100 μV/K in size, so the carriers' own conduction of heat would leave a poor thermoelectric.", "The remaining notes are on the crystal's structure and ground state.", "The crystal's relaxation moved far from the starting structure."]}, "run_times": {"this_property": ["r²SCAN+SOC single point with band energies, 5 runs (16 atoms, 36 k-points): from 11 s (bands at 9 k-points) to 52 s (bands at 96 k-points) on 16 vCPUs (Intel Xeon), summing to 2.8 min.", "Gaussian-process model of a hybrid's correction to the bands, 3 runs: 1 s each on 4 vCPUs (AMD EPYC), summing to 3 s.", "HSE06+SOC single point with band energies, 2 runs (16 atoms, 20 k-points, light settings): 3.2 min (bands at 18 k-points) and 3.8 min (bands at 12 k-points) on 16 vCPUs (Intel Xeon).", "BoltzTraP2, band interpolation and Boltzmann transport (16 atoms, 14 bands, 195 irreducible k-points): 5 s on 4 vCPUs (AMD EPYC).", "BoltzTraP2, band interpolation and search for valleys (16 atoms, 14 bands, 195 irreducible k-points): 2 s on 4 vCPUs (AMD EPYC).", "Together these used 2.6 vCPU-hours."]}}